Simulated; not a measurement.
{"formula": "SrPd4Ga2Al", "space_group": "R-3m", "property": "orbital make-up of the electronic states", "method": {"name": "r²SCAN, with Löwdin's projections of the states", "program": "our DFT code", "known_error": "In our tests on 61 crystals, our DFT code and VASP agreed within 0.05 eV on a centre and 1 point on a share nine times in ten, but another choice of orbitals often changes a share by 10 to 60% of itself, and typically moves a centre by 0.1 eV, or by 0.3 for an early metal's d and 0.7 for a metal's p."}, "notes": ["Our DFT code projects the states on free atoms' orbitals, made orthogonal by Löwdin's method, and our own script averages over energy, so counts and shares are approximate.", "A shell's centre is the mean energy of the middle 80% of its filled states, over all its element's atoms, and its marks are the means around their 10% and 90% points. Its count includes its share of the bonds, so a formally empty shell has one too.", "Energies are from the Fermi level, and states are counted down to −12 eV, or −17 for Ga 4s, Ga 4p and Al 3p. A shell may have gaps between its marks, so its centre is a mean and needn't be a level. Weight in a distant band can pull a mark far out, and the centre too.", "Densities of states are of both spins, and are converged to about 5%, except beside narrow peaks and in dips. Those at the Fermi level are averaged over about 0.1 eV, so beside a steep edge they take in its tail.", "The rest of the states lies in shells that aren't named, such as most elements' outer s, or in no orbital, as between the atoms. Most metals' empty p shells aren't projected on, so their neighbours' counts and shares take in part of that weight.", "The empty d shell of Sr is projected on for the shares, and not for the counts.", "The d shell of Sr is wide enough to take in part of the neighbours' states, so its weight at the Fermi level can be too high."], "values": {"filled_shells": {"Pd 4d": {"electrons_per_atom": 9.4, "centre_eV": -3.55, "lower_mark_eV": -5.3, "upper_mark_eV": -2.2}, "Ga 4s": {"electrons_per_atom": 1.2, "centre_eV": -6.82, "lower_mark_eV": -8.7, "upper_mark_eV": -1.9}, "Ga 4p": {"electrons_per_atom": 2.3, "centre_eV": -3.13, "lower_mark_eV": -6.2, "upper_mark_eV": -0.5}, "Al 3p": {"electrons_per_atom": 2.0, "centre_eV": -4.57, "lower_mark_eV": -8.2, "upper_mark_eV": -0.8}}, "states_at_the_fermi_level_per_eV_per_atom": 0.46, "mean_states_per_eV_per_atom_in_ranges_from_the_fermi_level": {"−1.5 to 0 eV": 0.36, "−0.3 to 0 eV": 0.41, "0 to 0.3 eV": 0.41, "0 to 1.5 eV": 0.37}, "shares_at_the_fermi_level_percent": {"Ga 4p": 26, "Pd 4d": 25, "Sr 4d": 17, "Al 3p": 7, "Ga 4s": 4, "the rest": 20}, "states_at_the_fermi_level_per_eV_per_atom_of_its_element": {"Sr 4d": 0.64, "Pd 4d": 0.23, "Ga 4s": 0.078, "Ga 4p": 0.48, "Al 3p": 0.26}}, "structure": {"cell": {"a": 4.309, "c": 26.98}, "sites": [["Sr", "3a", 0, 0, 0], ["Pd", "6c", 0, 0, 0.1369], ["Pd", "6c", 0, 0, 0.4103], ["Ga", "6c", 0, 0, 0.2387], ["Al", "3b", 0, 0, 0.5]], "relaxed_in": "r²SCAN", "starting_structure": "a calculated one from the Alexandria database"}, "ground_state": {"method": "r²SCAN", "program": "our DFT code", "energy_above_hull_meV_per_atom": 113, "magnetic_order": "none"}, "notes_on_the_results": {"notes": ["Within 1.5 eV of the Fermi level the density of states, per eV and atom and averaged over about 0.1 eV, is highest (0.53) at −0.50 eV. Within 1.5 eV of the Fermi level it is lowest (0.25) at −1.40 eV."]}, "run_times": {"this_property": ["Our DFT code, r²SCAN single point with density of states, 2 runs (8 atoms, 10×10×10 k-mesh, 18×18×18 k-mesh for the density of states): 48 to 52 s each on 16 vCPUs (Intel Xeon).", "Of these, the runs added for the analysis of the shells (methods run: r²SCAN) used 13 vCPU-minutes.", "Of these, the runs added for the analysis of the Fermi level (methods run: r²SCAN) used 14 vCPU-minutes.", "A calculation may also rest on runs that weren't added for it."]}}